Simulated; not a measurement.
{"formula": "CdGa4As4Se", "space_group": "R3m", "property": "point defect", "of": {"defect": "Li on Cd's site"}, "method": {"name": "HSE06 supercell at one k-point, with the atoms held where r²SCAN left them after a search in PBEsol, and corrected for its size", "program": "VASP 6.6.1, with our DFT code for the band gap and the permittivities, our DFT code for the step to the valence-band top, and pydefect 0.10.1 for the correction", "known_error": "Only two deep acceptors' levels were checked, which were 0.06 and 0.13 eV deeper than measured. Any check of this hybrid's levels against measurement, here or in the notes, used r²SCAN's step from the supercell's highest filled level to the valence-band top. None was repeated with the hybrid's own step, which is used here. That step is calculated in our DFT code, and is taken to be the same in VASP."}, "notes": ["Charges from +1 to −1 were calculated, in a supercell of 70 atoms whose images lie 10.7 Å apart. There, at one mean-value k-point, away from Γ, VASP relaxed eight defect structures with PBEsol, and then, with r²SCAN, the best at each charge that the defect held. A relaxation stops, often at its first step in the second functional, once it is predicted to gain under 4 meV more in the first or 8 meV in the second, and that gain is counted. One that runs out of steps may have up to 50 meV left. The size correction (after Kumagai and Oba) uses a static permittivity of 13.3 to 13.4 by axis.", "Only the nearest neighbours are listed, so longer bonds may be left out.", "A shallow level's depth isn't the hybrid's own, since the model takes its mass and permittivity from the study in r²SCAN."], "structure": {"cell": {"a": 4.042, "c": 50.452}, "sites": [["Cd", "3a", 0, 0, 0], ["Ga", "3a", 0, 0, 0.1964], ["Ga", "3a", 0, 0, 0.4004], ["Ga", "3a", 0, 0, 0.5941], ["Ga", "3a", 0, 0, 0.7984], ["As", "3a", 0, 0, 0.0513], ["As", "3a", 0, 0, 0.2453], ["As", "3a", 0, 0, 0.4493], ["As", "3a", 0, 0, 0.8473], ["Se", "3a", 0, 0, 0.6422]], "relaxed_in": "r²SCAN", "starting_structure": "a calculated one from the Materials Project"}, "values": {"host_band_gap_eV": 1.11, "stable_charges": [0, -1], "transition_levels": [{"charges": "0/-1", "above_valence_band_eV": 0.04, "below_conduction_band_eV": 1.07, "kind": "shallow acceptor"}]}, "ground_state": {"method": "r²SCAN", "program": "our DFT code", "energy_above_hull_meV_per_atom": 24, "magnetic_order": "none"}, "notes_on_the_results": {"notes": ["VASP then ran HSE06 on two of the defect's structures and on the perfect cell, with the atoms held. Those are the states that were stable in r²SCAN or might become so, and the hybrid hasn't tested any other charge. The valence-band top is the perfect cell's highest level, moved by HSE06's own step from its k-point to the true top, and the gap of 1.1 eV is HSE06's by our DFT code. The step from the perfect cell's highest filled level to the valence-band top is 0.24 eV, by two HSE06 runs in our DFT code on r²SCAN's structures: the perfect supercell at its one k-point, and the crystal's own cell on a k-mesh. Having only one k-point shifts that level, usually downwards through the exact exchange, and counting the step from it cancels that error.", "As the Fermi level rises through the gap, the defect's charge goes from 0 to −1. (0/−1) is shallow: no deeper state of its hole was found, and a hydrogen-like model with a calculated band mass of 0.47 free-electron masses binds it by roughly 0.036 eV. No positive state was found to be stable in the gap.", "Counting from the valence-band top, the study from r²SCAN's energies, in the same gap, has (0/−1) shallow, about 0.036 eV from the valence-band top by a hydrogen-like model.", "At a charge of −1, it has 3 Se at 2.46 Å and 1 As at 2.54 Å, where Cd had 1 As at 2.59 Å and 3 Se at 2.64 Å.", "The remaining notes are on the crystal's structure and ground state.", "At its size, the gap in r²SCAN is typically 20 to 40% too narrow, by our tests, and can be under half the real one."]}, "run_times": {"this_property": ["Our DFT code, r²SCAN single point (10 atoms, 49 k-points): 10 s on 4 vCPUs (AMD EPYC).", "Our DFT code, HSE06 single point with band energies (10 atoms, 100 k-points, bands at 1 k-point): 60 min on 16 vCPUs (AMD EPYC).", "Our DFT code, r²SCAN single point with band energies (10 atoms, 100 k-points, bands at 4 k-points): 12 s on 4 vCPUs (AMD EPYC).", "Our DFT code, r²SCAN DFPT Γ-point phonons, permittivity and Born charges with their ground state (10 atoms, 196 k-points, further k-points of its own for the field's response): 2.5 min on 16 vCPUs (AMD EPYC).", "pydefect, finite-size charge corrections, 8 runs: 2 s each on 4 vCPUs (AMD EPYC), summing to 16 s.", "Our DFT code, HSE06 single point of the perfect supercell for the step to the valence-band top (70 atoms, 1 k-point): 78 s on 16 vCPUs (Intel Xeon).", "Our DFT code, HSE06 single point with band edges for the step to the valence-band top (10 atoms, 98 k-points): 14 s on 16 vCPUs (Intel Xeon).", "Its runs, timed or not, include those on the perfect crystal, and the semilocal search for the defect's structures."]}}